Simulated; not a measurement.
{"formula": "Y2Al2SnSi", "space_group": "Amm2", "property": "Mössbauer parameters", "of": {"nucleus": "119Sn"}, "method": {"name": "r²SCAN", "program": "dft", "known_error": "In our tests its isomer shifts missed 27 measured ones by 0.12 mm/s on average, and its splittings were typically a quarter off, and too large for tin(II)."}, "notes": ["The parameters are for atoms at rest. Velocities are for the γ ray of 23.87 keV. The splitting has the sign of eQVzz, for the excited level's tabulated quadrupole moment Q of −132 mb (Stone, IAEA, INDC(NDS)-0833, 2021).", "The isomer shift is against CaSnO₃ or SnO₂, from the density at the nucleus by a straight line that is fitted to the measured shifts of 27 sites. How well it ranks similar crystals hasn't been tested.", "Spin–orbit coupling is left out, which can move the gradients at and beside Sn. In our tests it moved some heavy elements' by next to nothing, and Bi's in Bi₂Se₃ by over half.", "Where the asymmetry is near 1, the signs and Vzz's axis say little."], "structure": {"cell": {"a": 5.907, "b": 4.106, "c": 10.689}, "sites": [["Y", "2a", 0, 0, 0], ["Y", "2b", 0.5, 0, 0.3769], ["Al", "4c", 0.2662, 0, 0.6755], ["Sn", "2a", 0, 0, 0.2884], ["Si", "2b", 0.5, 0, 0.079]], "relaxed_in": "r²SCAN", "starting_structure": "a calculated one from the Open Quantum Materials Database"}, "values": {"sites": {"Sn": {"isomer_shift_mm_per_s": 1.86, "quadrupole_splitting_mm_per_s": 0.92, "Vzz_1e21_V_per_m2": 9.68, "asymmetry": 0.98}}}, "ground_state": {"method": "r²SCAN", "program": "dft", "energy_above_hull_meV_per_atom": 49, "magnetic_order": "none"}, "notes_on_the_results": {"notes": ["At Sn the asymmetry is so near 1 that the quadrupole splitting and Vzz have no sign.", "By Löwdin's projections, Sn's valence shell holds 1.24 s and 3.03 p electrons, of which the p orbital along the axis of Vzz holds 1.10 electrons, and the two across it 0.96 each on average. These counts move charge from anions to cations, so they compare only between sites with like neighbours, and to about 0.03 electron. In our tests an imbalance of under 0.2 electron followed the gradient poorly. In a few test crystals an s electron was worth about +3.6 mm/s of shift, and a p electron −0.4."]}, "run_times": {"this_property": ["r²SCAN single point with electric field gradients, 2 runs (6 atoms): 11 s (1,536 k-points) and 15 s (3,072 k-points) on 16 vCPUs (AMD EPYC).", "r²SCAN single point (6 atoms, 672 k-points): 19 s on 4 vCPUs (AMD EPYC).", "Together these used 8.2 vCPU-minutes."]}}